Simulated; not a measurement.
{"formula": "BaCO3", "space_group": "Pmmn", "property": "band gap", "method": {"name": "HSE06, without phonons or spin–orbit coupling, but for the values that name the coupling", "program": "dft"}, "notes": ["HSE06's band edges were sought on its k-mesh, at points where the ground state's bands lie at or near their edges, and where its own levels pointed to a narrower gap. So a place that symmetry doesn't fix is usually taken from those bands, and is only rough.", "Coordinates of k are in the reciprocal axes of the conventional cell."], "values": {"band_gap_eV": 6.47, "gap_type": "indirect", "valence_top_at": "zone-boundary point k = (0, 0, 0.5)", "conduction_bottom_at": "near k = (0.22, 0.36, 0)", "least_direct_gap_eV": 6.55, "least_direct_gap_at": "near k = (0.44, 0, 0.5)", "band_gap_with_spin_orbit_eV": 6.47}, "structure": {"origin_choice": 2, "cell": {"a": 5.188, "b": 5.539, "c": 4.627}, "sites": [["Ba", "2a", 0.25, 0.25, 0.1226], ["C", "2b", 0.25, 0.75, 0.4952], ["O", "2b", 0.25, 0.75, 0.216], ["O", "4e", 0.25, 0.5486, 0.6342]], "relaxed_in": "r²SCAN", "starting_structure": "a calculated one from the Materials Cloud three-dimensional crystals database, as copied in the data set Massive Atomic Diversity"}, "ground_state": {"method": "r²SCAN", "program": "dft", "energy_above_hull_meV_per_atom": 47, "band_gap_eV": 5.22, "magnetic_order": "none"}, "notes_on_the_results": {"notes": ["Spin–orbit coupling doesn't change the gap in r²SCAN on this structure, and so is taken not to change HSE06's.", "The remaining notes are on the crystal's structure and ground state.", "The crystal lies 47 meV per atom above another structure of this formula, a measured one (COD 9013804) in space group Pnma."], "on_the_method": {"known_error": "In our tests on 19 crystals other than halides to which it gave over 6 eV, HSE06 missed the measured gap, mostly an edge of absorption, by 0.65 eV on average, and was usually too narrow."}}, "run_times": {"this_property": ["HSE06 single point with band energies (10 atoms, 36 k-points, bands at 9 k-points): 7 s on 16 vCPUs (AMD EPYC).", "r²SCAN+SOC single point with band energies (10 atoms, 72 k-points, with a search for the band edges over many further k-points): 7 s on 16 vCPUs (AMD EPYC).", "Together these used 3.7 vCPU-minutes.", "Of these, the runs added for a study of the band edges with spin–orbit coupling (methods run: r²SCAN+SOC) used 1.9 vCPU-minutes.", "A calculation may also rest on runs that weren't added for it."]}}